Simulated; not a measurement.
{"formula": "Cs2Na2NpTe4", "space_group": "C2/m", "property": "effective masses", "method": {"name": "r²SCAN+rVV10 without spin–orbit coupling or phonons, as the bare bands' conductivity masses, averaged over each edge's carriers at 300 K", "program": "The DFT code and BoltzTraP2 26.3.1"}, "notes": ["A carrier's mass is the harmonic mean over directions.", "The distance to the next band is the least at one k-point, among the states within 0.1 eV of the edge.", "The masses are averaged over magnetic domains.", "The moments are held in their order, which a real crystal may have lost at 300 K. Another order, even of nearly the same energy, can halve or double a heavy mass.", "In reality an actinide's 5f bands are much changed by spin–orbit coupling and by correlation, which are left out, so the figures for any edge that is made of them are only a rough guide.", "The remaining notes are on the crystal's structure and ground state.", "A partly filled 5f shell has several states in r²SCAN, and a calculation can end in one that is up to 0.1 eV per atom above the lowest, with another gap and another ranking of the magnetic orders.", "The ground state's moments on neptunium are the spins alone, without the orbital moments that spin–orbit coupling brings. The real moments on neptunium, and their order, may be quite different, or they may vanish.", "With moments on an open 5f shell, the gap in r²SCAN+rVV10 was typically one to two thirds of HSE06's in our tests, both without spin–orbit coupling, which may narrow them.", "With spin–orbit coupling a gap in r²SCAN+rVV10 is usually too narrow, so it needn't be nearer the real one than the gap without.", "r²SCAN+rVV10 can choose the wrong magnetic order, or give one to a crystal that really has none."], "caution": "Some of these results are doubtful; see the notes after them.", "structure": {"cell": {"a": 17.52, "b": 4.739, "c": 8.828, "beta": 110.13}, "sites": [["Cs", "4i", 0.1345, 0, 0.5669], ["Na", "4i", 0.3196, 0, 0.0248], ["Np", "2a", 0, 0, 0], ["Te", "4i", 0.1852, 0, 0.1812], ["Te", "4i", 0.494, 0, 0.2298]], "relaxed_in": "r²SCAN+rVV10", "starting_structure": "a calculated one from the Alexandria database"}, "values": {"electron_mass_mₑ": 5.9, "electron_masses_by_direction_mₑ": {"along b": 2.7, "at 10° from the normal to the bc plane": 10, "at 10° from c": 21}, "electron_density_of_states_mass_mₑ": 8.0, "effective_density_of_conduction_states_at_300_K_per_cm3": 5.6e+20, "distance_to_the_next_conduction_band_of_its_spin_eV": 0.0, "hole_mass_mₑ": 3.4, "hole_masses_by_direction_mₑ": {"along b": 1.8, "at 3° from a": 3.5, "at 3° from the normal to the ab plane": 37}, "hole_density_of_states_mass_mₑ": 5.5, "effective_density_of_valence_states_at_300_K_per_cm3": 3.3e+20, "distance_to_the_next_valence_band_of_its_spin_eV": 0.0}, "ground_state": {"method": "r²SCAN+rVV10", "program": "dft", "energy_above_hull_meV_per_atom": 49, "magnetic_order": "antiferromagnetic"}, "notes_on_the_results": {"notes": ["The magnetic cell is twice as large as the crystal's primitive cell. That folds the bands, so the next band can be the same one, brought from another wavevector."], "on_the_method": {"known_error": "We have no test on magnets or on bands as narrow as its electrons' and holes', whose masses depend strongly on the functional, and whose real carriers often hop as small polarons."}}, "run_times": {"this_property": ["r²SCAN+rVV10 single point with band energies, 6 runs (18 atoms, 4×4×4 k-mesh, spin-polarised): from 5.0 min (bands at 42 k-points) to 24 min (bands at 320 k-points) on 16 vCPUs, summing to 84 min.", "BoltzTraP2, band interpolation and Boltzmann transport (18 atoms, 24 bands, 570 irreducible k-points): 30 s on 4 vCPUs (AMD EPYC).", "Together these used 22 vCPU-hours."]}}